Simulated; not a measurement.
{"formula": "In4Te3", "space_group": "Pnnm", "property": "relaxed structure and ground state", "method": {"name": "optB88-vdW", "program": "VASP 6.6.1", "in_general": "The crystal is relaxed with density functional theory in VASP, a plane-wave PAW code, using optB88-vdW, a nonlocal van der Waals functional, with spin. DFT starts from a learned potential's guess (PET-MAD or PET-OMat) where that lies near the starting structure, and from the starting structure too where the guess goes far. A few collinear magnetic orders are tried wherever a moment survives, and the relaxation keeps the starting symmetry unless such an order lowers it. All this is at 0 K, for perfectly ordered crystals, without zero-point energy, spin–orbit coupling or a Hubbard U. VASP gives the energies, forces and stresses, and our own optimiser moves the atoms and the cell, with the stress corrected for the finite cutoff.", "caveats": ["Spin–orbit coupling, which is left out, may narrow or close this gap. In our tests on 257 tellurides, pooled over methods from PBE and r²SCAN to hybrids and G₀W₀, it took 0.2 eV off the gap in the median, and up to 0.6."]}, "values": {"volume_Å3_per_atom": 33.41, "density_g_per_cm3": 5.98, "formation_energy_eV_per_atom": -0.296, "band_gap_eV": 0.1, "least_direct_gap_eV": 0.1, "magnetic_order": "none"}, "structure": {"cell": {"a": 13.006, "b": 15.936, "c": 4.514}, "sites": [["In", "4g", 0.0234, 0.1833, 0], ["In", "4g", 0.107, 0.4292, 0], ["In", "4g", 0.147, 0.0371, 0], ["In", "4g", 0.1588, 0.7163, 0], ["Te", "4g", 0.3541, 0.4233, 0], ["Te", "4g", 0.3609, 0.0972, 0], ["Te", "4g", 0.3669, 0.7763, 0]], "relaxed_in": "optB88-vdW", "starting_structure": "a measured one from the Crystallography Open Database", "before_relaxation": {"space_group": "Pnnm", "cell": {"a": 12.756, "b": 15.63, "c": 4.441}, "sites": [["In", "4g", 0.0248, 0.1831, 0], ["In", "4g", 0.1019, 0.4276, 0], ["In", "4g", 0.1459, 0.036, 0], ["In", "4g", 0.1551, 0.7154, 0], ["Te", "4g", 0.3519, 0.4223, 0], ["Te", "4g", 0.3605, 0.0965, 0], ["Te", "4g", 0.3626, 0.7739, 0]]}}, "measured": ["Measured at an unlisted temperature: a = 12.756 Å, b = 15.630 Å and c = 4.441 Å (Hogg and Sutherland, Acta Crystallographica B 29, 2483, 1973; COD 2106339). The relaxed volume is 5.7% larger. In the measured cell, the relaxed fractional coordinates put every atom within 0.07 Å of its measured place."], "notes_on_the_results": {"notes": ["Relaxed In₄Te₃: space group Pnnm, 28 atoms in the primitive cell, 33.41 Å³ per atom, 5.98 g/cm³", "Neighbours: In1 has 2 In at 2.83 and 2.86 Å and 4 Te (2 at 3.05 and 2 at 3.58 Å) [InTe₄, all to one side, with angles of 78, 93, 95 and 169°]. In2 has 5 Te (1 at 3.21, 2 at 3.34 and 2 at 3.53 Å) and 1 In at 3.58 Å [2 more Te at 3.94 Å]. In3 and In4 have 1 In at 2.83 to 2.86 Å and 3 Te at 2.87 to 2.96 Å [InTe₃, with angles of 99, 102 and 107°]. Te1 has 5 In (2 at 2.90, 1 at 3.21 and 2 at 3.58 Å). Te2 has 5 In (1 at 2.94, 2 at 2.96 and 2 at 3.53 Å). Te3 has 5 In (1 at 2.87, 2 at 3.05 and 2 at 3.34 Å).", "DFT ends in this structure both from the starting structure and from a learned potential's guess.", "Formation energy: −0.296 eV per atom, from tetragonal In (space group I4/mmm) and trigonal Te (space group P3_121).", "Magnetism: no moments survive from a start with parallel spins.", "Band gap (optB88-vdW): 0.10 eV, direct, at a point near k = (0, 0.05, 0). Spin–orbit coupling, which is left out, may narrow or close this gap. In our tests on 257 tellurides, pooled over methods from PBE and r²SCAN to hybrids and G₀W₀, it took 0.2 eV off the gap in the median, and up to 0.6. Here k is in the reciprocal axes of the conventional cell."]}, "run_times": {"this_calculation": ["The learned potential PET-MAD, first guess at the structure, which DFT may not use (28 atoms): 17 s on 4 vCPUs (AMD EPYC).", "VASP, optB88-vdW single point, 2 runs (28 atoms, 6 k-points, spin-polarised, light settings): 2.8 to 3.5 min each on 32 vCPUs (AMD EPYC).", "The learned potential PET-OMat, finite-difference Hessian to precondition DFT's relaxation, 4 runs (28 atoms): 13 to 18 s each on 4 vCPUs (AMD EPYC), summing to 62 s.", "VASP, optB88-vdW relaxation, 4 runs (28 atoms): from 17 min (6 k-points, 8 steps) to 28 min (24 k-points, 5 steps) on 32 vCPUs (AMD EPYC), summing to 89 min.", "VASP, optB88-vdW single point with band energies (28 atoms, 24 k-points, bands at 94 k-points): 37 min on 32 vCPUs (AMD EPYC).", "Together these used 71 vCPU-hours."]}}